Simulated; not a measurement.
{"formula": "Cu(C5H3O2N2)(N3)", "space_group": "C2/c", "property": "a calculation that gave no result", "of": {"calculation": "magnetocrystalline anisotropy", "settings": {"functional": "r2SCAN", "self-consistent": false}}, "method": {"name": "magnetocrystalline anisotropy, for the crystal as relaxed in r²SCAN+rVV10", "program": "dft"}, "notes": ["The remaining notes are on the crystal's structure and ground state.", "r²SCAN makes azides too stable beside N₂. So an azide can seem stable though the real one would release energy by giving off N₂.", "Without a U, the gap in r²SCAN+rVV10 of a compound with moments on an open d shell can be several times too narrow.", "r²SCAN+rVV10 can choose the wrong magnetic order, or give one to a crystal that really has none."], "structure": {"cell": {"a": 9.862, "b": 11.284, "c": 12.748, "beta": 99.28}, "sites": [["Cu", "4e", 0, 0.1054, 0.25], ["Cu", "4e", 0, 0.8224, 0.25], ["C", "8f", 0.0441, 0.2877, 0.0858], ["C", "8f", 0.1237, 0.3661, 0.0384], ["C", "8f", 0.2113, 0.3156, 0.683], ["C", "8f", 0.2293, 0.2453, 0.2135], ["C", "8f", 0.2609, 0.3773, 0.0825], ["O", "8f", 0.0863, 0.2953, 0.6503], ["O", "8f", 0.2083, 0.1232, 0.3601], ["N", "8f", 0.0599, 0.0232, 0.6579], ["N", "8f", 0.0978, 0.2283, 0.1738], ["N", "8f", 0.1796, 0.0283, 0.6495], ["N", "8f", 0.1869, 0.1844, 0.8306], ["N", "8f", 0.2059, 0.4631, 0.3579], ["H", "8f", 0.0628, 0.2712, 0.4459], ["H", "8f", 0.0809, 0.4141, 0.9675], ["H", "8f", 0.1687, 0.0647, 0.9498]], "relaxed_in": "r²SCAN+rVV10", "starting_structure": "a measured one from the Crystallography Open Database"}, "ground_state": {"method": "r²SCAN+rVV10", "program": "dft", "energy_above_hull_meV_per_atom": 315, "magnetic_order": "antiferromagnetic"}, "notes_on_the_results": {"notes": ["The anisotropy is not settled, since second variation couldn't be solved, and self-consistent runs alone aren't made for an order of so low a symmetry. The finest k-mesh has 12 points, with a smearing of 0.05 eV.", "The remaining notes are on the crystal's structure and ground state.", "Its volume ends 6% smaller than in the measured structure from which it began. The calculation leaves out thermal and zero-point expansion."]}, "run_times": {"this_calculation": ["r²SCAN single point with force-theorem magnetic anisotropy, stopped by an error (128 atoms, 12 k-points, spin-polarised): 7.6 min on 16 vCPUs (AMD EPYC).", "r²SCAN single point (128 atoms, 12 k-points, spin-polarised): 1.9 min on 16 vCPUs (AMD EPYC).", "pymatgen, Ewald sums of magnetic dipoles: 2 s on 4 vCPUs (AMD EPYC).", "Together these used 2.5 vCPU-hours."]}}